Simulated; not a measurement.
{"formula": "MnPt6In", "space_group": "P4/mmm", "property": "orbital make-up of the electronic states", "method": {"name": "r²SCAN, with Löwdin's projections of the states", "program": "our DFT code", "known_error": "In our tests on 61 crystals, our DFT code and VASP agreed within 0.05 eV on a centre and 1 point on a share nine times in ten, but another choice of orbitals often changes a share by 10 to 60% of itself, and typically moves a centre by 0.1 eV, or by 0.3 for an early metal's d and 0.7 for a metal's p."}, "notes": ["Our DFT code projects the states on free atoms' orbitals, made orthogonal by Löwdin's method, and our own script averages over energy, so counts and shares are approximate.", "A shell's centre is the mean energy of the middle 80% of its filled states, over all its element's atoms, and its marks are the means around their 10% and 90% points. Its count includes its share of the bonds, so a formally empty shell has one too.", "Energies are from the Fermi level, and states are counted down to −12 eV, or −17 for In 5s and In 5p. A shell may have gaps between its marks, so its centre is a mean and needn't be a level. Weight in a distant band can pull a mark far out, and the centre too.", "Densities of states are of both spins, and are converged to about 5%, except beside narrow peaks and in dips. Those at the Fermi level are averaged over about 0.1 eV, so beside a steep edge they take in its tail.", "The rest of the states lies in shells that aren't named, such as most elements' outer s, or in no orbital, as between the atoms. Most metals' empty p shells aren't projected on, so their neighbours' counts and shares take in part of that weight.", "These states are calculated without spin–orbit coupling, which would split In 5p and Pt 5d.", "The remaining notes are on the crystal's structure and ground state.", "r²SCAN can give a metal moments that are too large, or that the real one lacks, and can choose the wrong order."], "structure": {"cell": {"a": 3.965, "c": 7.922}, "sites": [["Mn", "1a", 0, 0, 0], ["Pt", "1c", 0.5, 0.5, 0], ["Pt", "1d", 0.5, 0.5, 0.5], ["Pt", "4i", 0, 0.5, 0.2416], ["In", "1b", 0, 0, 0.5]], "relaxed_in": "r²SCAN", "starting_structure": "a calculated one from the Alexandria database"}, "values": {"filled_shells": {"Mn 3d": {"electrons_per_atom": 5.5, "centre_eV": -2.86, "lower_mark_eV": -5.2, "upper_mark_eV": -0.9}, "Pt 5d": {"electrons_per_atom": 9.0, "centre_eV": -3.32, "lower_mark_eV": -5.7, "upper_mark_eV": -1.0}, "In 5s": {"electrons_per_atom": 1.2, "centre_eV": -6.62, "lower_mark_eV": -9.4, "upper_mark_eV": -0.8}, "In 5p": {"electrons_per_atom": 2.1, "centre_eV": -4.79, "lower_mark_eV": -7.8, "upper_mark_eV": -1.5}}, "states_at_the_fermi_level_per_eV_per_atom": 0.79, "mean_states_per_eV_per_atom_in_ranges_from_the_fermi_level": {"−1.5 to 0 eV": 0.99, "−0.3 to 0 eV": 0.73, "0 to 0.3 eV": 0.72, "0 to 1.5 eV": 0.3}, "shares_at_the_fermi_level_percent": {"Pt 5d": 82, "Mn 3d": 4, "In 5p": 2, "In 5s": 2, "the rest": 11}, "states_at_the_fermi_level_per_eV_per_atom_of_its_element": {"Mn 3d": 0.23, "Pt 5d": 0.86, "In 5s": 0.12, "In 5p": 0.12}}, "ground_state": {"method": "r²SCAN", "program": "our DFT code", "energy_above_hull_meV_per_atom": 5, "magnetic_order": "ferromagnetic"}, "notes_on_the_results": {"notes": ["Within 1.5 eV of the Fermi level the density of states, per eV and atom and averaged over about 0.1 eV, is highest (1.34) at the lower end of that range. Within 1.5 eV of the Fermi level it is lowest (0.12) at +0.95 eV."]}, "run_times": {"this_property": ["Our DFT code, r²SCAN single point with density of states (8 atoms, 405 k-points, 2,601-point k-mesh for the density of states, spin-polarised): 22 s on 16 vCPUs (AMD EPYC)."]}}